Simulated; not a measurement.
{"formula": "Mg6Se5S", "space_group": "C2/m", "property": "point defect", "of": {"defect": "Li on Mg's site", "site": ["Mg", "8j", 0.2447, 0.3375, 0.7469]}, "method": {"name": "HSE06 supercell at one k-point, with the atoms held where r²SCAN left them after a search in PBEsol, and corrected for its size", "program": "VASP 6.6.1, with our DFT code for the band gap and the permittivities, and pydefect 0.10.1 for the correction", "known_error": "Only two deep acceptors' levels were checked, which were 0.06 and 0.13 eV deeper than measured; it binds localised holes less deeply than our study in r²SCAN, by up to 2 eV in the widest gaps."}, "notes": ["Only the nearest neighbours are listed, so longer bonds may be left out.", "The remaining notes are on the crystal's structure and ground state.", "The gap in r²SCAN is typically 20 to 30% too narrow, by our tests."], "caution": "Some of these results are doubtful; see the notes after them.", "structure": {"cell": {"a": 6.65, "b": 11.519, "c": 6.648, "beta": 109.47}, "sites": [["Mg", "4i", 0.2573, 0, 0.7463], ["Mg", "8j", 0.2447, 0.3375, 0.7469], ["Se", "2a", 0, 0, 0], ["Se", "4g", 0, 0.3331, 0], ["Se", "4h", 0, 0.1669, 0.5], ["S", "2d", 0, 0.5, 0.5]], "relaxed_in": "r²SCAN", "starting_structure": "a calculated one from the Alexandria database"}, "values": {"host_band_gap_eV": 2.78, "stable_charges": [0, -1], "further_charges_may_be_stable": true, "transition_levels": [{"charges": "0/-1", "above_valence_band_eV": 0.03, "below_conduction_band_eV": 2.75, "kind": "shallow acceptor"}]}, "ground_state": {"method": "r²SCAN", "program": "our DFT code", "energy_above_hull_meV_per_atom": 16, "magnetic_order": "none"}, "notes_on_the_results": {"notes": ["Charges from +1 to −1 were calculated, in a supercell of 48 atoms whose images lie 10.2 Å apart. There, at one mean-value k-point, away from Γ, VASP relaxed ten defect structures with PBEsol, and then, with r²SCAN, the best at each charge that the defect held. A relaxation stops, often at its first step in the second functional, once it is predicted to gain under 4 meV more in the first or 8 meV in the second, and that gain is counted. One that runs out of steps may have up to 50 meV left. The size correction (after Kumagai and Oba) uses a static permittivity of 17.1 to 17.2 by axis. Of two sites it is on the one that is lowest at a charge of −1, by 0.01 eV in PBEsol. Its other charges were started only there, and on another site its levels may differ.", "VASP then ran HSE06 on two of the defect's structures and on the perfect cell, with the atoms held. Those are the states that were stable in r²SCAN or might become so, and the hybrid hasn't tested any other charge. The valence-band top is the perfect cell's highest level, moved by r²SCAN's step from its k-point to the true top, and the gap of 2.8 eV is HSE06's by our DFT code.", "As the Fermi level rises through the gap, the defect's charge goes from 0 to −1. (0/−1) is shallow: no deeper state of its hole was found, and a hydrogen-like model with a calculated band mass of 0.71 free-electron masses binds it by roughly 0.033 eV. No positive state was found to be stable in the gap (but no starting structure put a second hole into the first one's distortion).", "Counting from the valence-band top, the study from r²SCAN's energies, in the same gap, has (0/−1) at 0.13 eV. That study's energy at a charge of 0 isn't plain r²SCAN's, whose self-interaction tends to spread a carrier. The trapped hole's energy is taken from its orbital, as calculated in the same structure without that carrier.", "At a charge of −1, it has 5 Se at 2.70 to 2.81 Å and 1 S at 2.72 Å, where Mg had 1 S at 2.66 Å and 5 Se at 2.70 to 2.77 Å.", "A shallow level's depth isn't the hybrid's own, since the model takes its mass and permittivity from the study in r²SCAN. HSE06 often makes so wide a gap too narrow, by a few tenths of an eV or, in the widest, by over 2 eV, so levels may lie further from one edge or both than is given, and one just inside the true gap may be missed."]}, "run_times": {"this_property": ["Our DFT code, r²SCAN single point (12 atoms, 36 k-points): 6 s on 4 vCPUs (AMD EPYC).", "Our DFT code, HSE06 single point with band energies (12 atoms, 36 k-points, bands at 2 k-points): 66 s on 16 vCPUs (AMD EPYC).", "Our DFT code, r²SCAN single point with band energies (12 atoms, 100 k-points, bands at 4 k-points): 13 s on 4 vCPUs (AMD EPYC).", "Our DFT code, r²SCAN DFPT Γ-point phonons, permittivity and Born charges with their ground state (12 atoms, 4×4×4 k-mesh, further k-points of its own for the field's response): 51 s on 16 vCPUs (AMD EPYC).", "pydefect, finite-size charge corrections, 13 runs: 2 to 3 s each on 4 vCPUs, summing to 27 s.", "Its runs, timed or not, include those on the perfect crystal, and the semilocal search for the defect's structures."]}}